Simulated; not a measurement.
{"formula": "K2IrF6", "space_group": "P-3m1", "property": "infrared spectrum", "method": {"name": "r²SCAN, from the harmonic vibrations at Γ and the Born charges, with those charges from Berry phases, and with the electronic permittivity in HSE06", "program": "dft", "known_error": "In our tests of r²SCAN on 200 measured infrared and Raman lines of 41 crystals, half of the frequencies were within 1.6% and nine in ten within 7%, soft ones worst, but no intensity was compared with a measurement; none of those tests was on a magnet."}, "notes": ["In our tests HSE06's electronic permittivity was 5% below the measured one in MnO, and 7 to 25% below PBEsol+U's in four oxides.", "By symmetry, the optical modes are 3A1g + 4Eg, seen in Raman spectra alone; 3A2u + 4Eu, seen in infrared spectra alone; and A1u + A2g, seen in neither.", "Only a few kinds of bond are examined in naming a mode's motion, so it may also stretch others.", "The magnetic order has less symmetry than the atoms, and the modes are averaged over its domains, so any splitting that it causes is left out.", "The lines are at their harmonic, transverse frequencies. Stability away from Γ wasn't calculated. Intensities are areas, averaged over directions and for a mole of the formula as it's written. A relative one has the largest as 100, and is null where symmetry forbids the line. Brackets give the direction of the field that is absorbed. Only the main shares of the kinetic energy are given.", "The values leave out spin–orbit coupling.", "The remaining notes are on the crystal's structure and ground state.", "With spin–orbit coupling a gap in r²SCAN is usually too narrow, so it needn't be nearer the real one than the gap without.", "The magnetic orders were compared without spin–orbit coupling, which is strong on Ir, and can change which is lowest.", "r²SCAN can choose the wrong magnetic order, or give one to a crystal that really has none."], "caution": "The crystal's structure or ground state is in some doubt; see the notes after the results.", "structure": {"cell": {"a": 5.766, "c": 4.583}, "sites": [["K", "2d", "1/3", "2/3", 0.2863], ["Ir", "1a", 0, 0, 0], ["F", "6i", 0.1637, 0.8363, 0.7693]], "relaxed_in": "r²SCAN", "starting_structure": "a measured one from the Crystallography Open Database"}, "values": {"infrared_active_lines": 7, "strongest_line_cm-1": 558, "its_intensity_km_per_mol": 762, "total_intensity_km_per_mol": 1508, "highest_polar_longitudinal_frequency_cm-1": 616, "lines": [{"frequency_cm-1": 53, "symmetry": "A2g", "relative_intensity": null, "raman_active": false, "kinetic_energy": "F 100%", "motion": "turns IrF₆ groups"}, {"frequency_cm-1": 70, "symmetry": "Eg", "relative_intensity": null, "raman_active": true, "kinetic_energy": "F 89%", "motion": "turns IrF₆ groups"}, {"frequency_cm-1": 101, "symmetry": "A2u (∥ c)", "relative_intensity": 11, "raman_active": false, "kinetic_energy": "K 79%, Ir 15%"}, {"frequency_cm-1": 110, "symmetry": "A1g", "relative_intensity": null, "raman_active": true, "kinetic_energy": "K 100%"}, {"frequency_cm-1": 114, "symmetry": "Eu (⊥ c)", "relative_intensity": 29, "raman_active": false, "kinetic_energy": "K 79%"}, {"frequency_cm-1": 119, "symmetry": "Eg", "relative_intensity": null, "raman_active": true, "kinetic_energy": "K 88%"}, {"frequency_cm-1": 203, "symmetry": "Eg", "relative_intensity": null, "raman_active": true, "kinetic_energy": "F 100%", "motion": "bends IrF₆ groups"}, {"frequency_cm-1": 225, "symmetry": "Eu (⊥ c)", "relative_intensity": 1, "raman_active": false, "kinetic_energy": "F 99%", "motion": "bends IrF₆ groups"}, {"frequency_cm-1": 225, "symmetry": "A2u (∥ c)", "relative_intensity": 7, "raman_active": false, "kinetic_energy": "F 80%, Ir 19%", "motion": "bends IrF₆ groups"}, {"frequency_cm-1": 230, "symmetry": "A1g", "relative_intensity": null, "raman_active": true, "kinetic_energy": "F 100%", "motion": "bends IrF₆ groups"}, {"frequency_cm-1": 263, "symmetry": "A1u", "relative_intensity": null, "raman_active": false, "kinetic_energy": "F 100%", "motion": "bends IrF₆ groups"}, {"frequency_cm-1": 266, "symmetry": "Eu (⊥ c)", "relative_intensity": 7, "raman_active": false, "kinetic_energy": "F 84%, Ir 16%", "motion": "bends IrF₆ groups"}, {"frequency_cm-1": 340, "symmetry": "Eg", "relative_intensity": null, "raman_active": true, "kinetic_energy": "F 98%", "motion": "stretches Ir–F antisymmetrically"}, {"frequency_cm-1": 558, "symmetry": "Eu (⊥ c)", "relative_intensity": 100, "raman_active": false, "kinetic_energy": "F 80%, Ir 20%", "motion": "stretches Ir–F antisymmetrically"}, {"frequency_cm-1": 561, "symmetry": "A2u (∥ c)", "relative_intensity": 43, "raman_active": false, "kinetic_energy": "F 84%, Ir 16%", "motion": "stretches Ir–F antisymmetrically"}, {"frequency_cm-1": 609, "symmetry": "A1g", "relative_intensity": null, "raman_active": true, "kinetic_energy": "F 100%", "motion": "stretches Ir–F symmetrically"}]}, "ground_state": {"method": "r²SCAN", "program": "dft", "energy_above_hull_meV_per_atom": 0, "magnetic_order": "antiferromagnetic"}, "notes_on_the_results": {"notes": ["The Born charges, as means over directions and each element's atoms, are 1.27 for K, 3.14 for Ir and −0.95 for F. A line's dipole needn't follow from the mean Born charges, since their principal values run from −1.73 to −0.52 for F.", "The remaining notes are on the crystal's structure and ground state.", "Learned potentials relaxed some other structures of this formula and put them higher, and DFT didn't calculate them, so one may still be lower.", "Without a U, the gap in r²SCAN of a compound with moments on an open d shell can be several times too narrow.", "Spin–orbit coupling takes the ground state's largest spin moment from 0.52 to 0.26 μB."]}, "run_times": {"this_property": ["r²SCAN finite-difference Γ-point phonons with their ground state (18 atoms, 160 k-points, spin-polarised): 33 min on 16 vCPUs (AMD EPYC).", "r²SCAN single point with Berry-phase polarisation, 17 runs (18 atoms, 7×7×7 k-mesh, spin-polarised): 21 s to 1.7 min each on 16 vCPUs (AMD EPYC), summing to 20 min.", "HSE06 single point (18 atoms, 36 k-points, spin-polarised): 33 s on 16 vCPUs (AMD EPYC).", "HSE06 DFPT permittivity and Born charges with their ground state (18 atoms, 36 k-points, further k-points of its own for the field's response, spin-polarised): 4.2 min on 32 vCPUs (AMD EPYC).", "Together these used 17 vCPU-hours."]}}